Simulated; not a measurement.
{"formula": "CuNi2Se4", "space_group": "Cmmm", "property": "magnetic moments under pressure", "method": {"name": "r²SCAN, from cells of slightly less and more volume with the shape and atoms relaxed, at 0 K", "program": "dft", "known_error": "In our tests of r²SCAN on three strongly magnetic metals, the net moment's fall with pressure was within 12% of the measured one in two of them, but three times too small in YFe₂, and in 29 crystals whose d ln m/d ln V was 1 or more, another meta-GGA found no magnetic order in half, and typically differed by a factor of two in the rest."}, "notes": ["The remaining notes are on the crystal's structure and ground state.", "Without a U, r²SCAN can turn an insulating sulfide or selenide with moments into a metal, as r²SCAN did GaV₄S₈ in our tests, though most such metals had no gap in HSE06 either."], "caution": "The crystal's structure or ground state is in some doubt; see the notes after the results.", "values": {"log_moment_slope_with_log_volume": 6.22, "hydrostatic_bulk_modulus_GPa": 84.4}, "structure": {"cell": {"a": 6.968, "b": 10.288, "c": 7.105}, "sites": [["Cu", "4i", 0, 0.3594, 0], ["Ni", "4f", 0.25, 0.25, 0.5], ["Ni", "4k", 0, 0, 0.2546], ["Se", "4g", 0.2286, 0, 0], ["Se", "4h", 0.2344, 0, 0.5], ["Se", "8n", 0, 0.2333, 0.2786]], "relaxed_in": "r²SCAN", "starting_structure": "a calculated one, made by putting other elements into a structure from the Materials Project or the Crystallography Open Database and relaxing it with the learned potential PET-OMat"}, "ground_state": {"method": "r²SCAN", "program": "dft", "energy_above_hull_meV_per_atom": 16, "magnetic_order": "antiferromagnetic"}, "notes_on_the_results": {"notes": ["With 2% less and more volume (steps of 0.02 in ln V), and the shape and atoms relaxed, in the same magnetic order, the pressure changes by +1.77 and −1.61 GPa, which is a bulk modulus of 84.4 GPa. Each 1% of volume changes a by 0.36%, b by 0.35% and c by 0.29%.", "The integral of the spin density's size, which is 0.10 μB per atom, changes by −13.32% when squeezed and by +11.55% when stretched, so d ln m/d ln V is 6.22.", "The remaining notes are on the crystal's structure and ground state.", "The crystal lies 16 meV per atom above another structure of this formula, one from Alexandria in space group Fd-3m.", "DFT often gives a metal weak moments that the real one lacks, so this one's may not be real."]}, "run_times": {"this_property": ["r²SCAN relaxation in a fixed cell, 7 runs (28 atoms, 192 k-points, spin-polarised): from 93 s to 4.8 min (both of those: 2 steps) on 16 vCPUs (Intel Xeon), summing to 22 min."]}}